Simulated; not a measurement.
{"formula": "CeNiC2", "space_group": "Amm2", "property": "relaxed structure and ground state", "method": {"name": "r²SCAN", "program": "VASP 6.6.1", "in_general": "The crystal is relaxed with density functional theory in VASP, a plane-wave PAW code, using r²SCAN, a meta-GGA functional, with spin. DFT starts from a learned potential's guess (PET-MAD or PET-OMat) where that lies near the starting structure, and from the starting structure too where the guess goes far. A few collinear magnetic orders are tried wherever a moment survives, and the relaxation keeps the starting symmetry unless such an order lowers it. All this is at 0 K, for perfectly ordered crystals, without zero-point energy, spin–orbit coupling, a Hubbard U or long-range dispersion forces. VASP gives the energies, forces and stresses, and our own optimiser moves the atoms and the cell, with the stress corrected for the finite cutoff."}, "notes": ["r²SCAN leaves the 4f electron of trivalent Ce at the Fermi level, which can make an insulator a metal. A partly filled 4f shell has several states in r²SCAN, and a calculation can end in one that is up to 0.1 eV per atom above the lowest."], "caution": "Some of these results are doubtful; see the notes after them.", "values": {"volume_Å3_per_atom": 13.18, "density_g_per_cm3": 7.02, "formation_energy_eV_per_atom": -0.341, "cohesive_energy_eV_per_atom": 6.3, "band_gap_eV": 0.0, "magnetic_order": "antiferromagnetic", "net_spin_moment_μB_per_formula_unit": 0.0, "largest_atomic_spin_moment_μB": 0.76}, "structure": {"cell": {"a": 3.872, "b": 4.504, "c": 6.047}, "sites": [["Ce", "2a", 0, 0, 0], ["Ni", "2b", 0.5, 0, 0.3939], ["C", "4e", 0.5, 0.1525, 0.7035]], "relaxed_in": "r²SCAN", "starting_structure": "a calculated one from the Materials Project", "before_relaxation": {"space_group": "Amm2", "cell": {"a": 3.863, "b": 4.509, "c": 6.059}, "sites": [["Ce", "2a", 0, 0, 0], ["Ni", "2b", 0.5, 0, 0.3945], ["C", "4e", 0.5, 0.1526, 0.7037]]}}, "notes_on_the_results": {"notes": ["Relaxed CeNiC₂: space group Amm2, 4 atoms in the primitive cell, 13.18 Å³ per atom, 7.02 g/cm³", "Neighbours: Ce has 8 C (4 at 2.73 and 4 at 2.78 Å), 6 Ni (4 at 3.04 and 2 at 3.07 Å) and 6 Ce (4 at 3.77 and 2 at 3.87 Å). Ni has 4 C (2 at 1.94 and 2 at 1.99 Å) and 6 Ce (4 at 3.04 and 2 at 3.07 Å). C has 1 C at 1.37 Å, 2 Ni at 1.94 and 1.99 Å and 4 Ce (2 at 2.73 and 2 at 2.78 Å). The shortest Ni–Ni distance is 3.77 Å.", "Formation energy: −0.341 eV per atom, from fcc Ce (space group Fm-3m), ferromagnetic fcc Ni (space group Fm-3m) and graphite (space group P6_3/mmc).", "Magnetism: undecided, since the states that were compared may fill their orbitals differently. The results here are for the one that ends lowest, which is antiferromagnetic, with no net moment. Spins are opposed in all of the Ce–Ce pairs at 3.77 Å and in all at 3.87 Å. The spins form alternating (102) layers, 2.4 Å apart. The moments within atomic spheres, whose radii are about 0.4 of each atom's shortest bond and so grow with it, are Ce ±0.76 μB.", "This is the lowest state found from eight collinear starts (two more did not converge). On the structure relaxed from parallel spins, rougher runs with fewer k-points give the states these energies in meV per Ce, by the share of Ce–Ce pairs that are opposed: this order (all at 3.78 Å, all at 3.87 Å and none at 6.07 Å), −98; half at 3.78 Å, all at 3.87 Å and none at 6.07 Å, −87; half at 3.78 Å, none at 3.87 Å and none at 6.07 Å, −71; half at 3.78 Å, all at 3.87 Å and all at 6.07 Å, −69; parallel, 0. With each relaxed and with the full k-points, this state lies 96 meV per Ce below parallel spins. The list leaves out the state without moments, which lies at +86.", "In our runs on such 4f spins, the parallel order and the best opposed one mostly lie within a few meV, so a difference this large probably comes from another filling of the 4f orbitals. It isn't counted as a coupling of the spins, and the order is in doubt.", "Band gap (r²SCAN): none, so it is a metal. The density of states at the Fermi level, averaged over about 0.1 eV, is 0.44 per eV per atom."], "on_the_method": {"caveats": ["In our runs on such 4f spins, the parallel order and the best opposed one mostly lie within a few meV, so a difference this large probably comes from another filling of the 4f orbitals. It isn't counted as a coupling of the spins, and the order is in doubt."]}}, "run_times": {"this_calculation": ["VASP, r²SCAN single point, 13 runs (light settings): from 3.6 min (4 atoms, 392 k-points) to 5.6 h (16 atoms, 120 k-points, spin-polarised) on 4 vCPUs (AMD EPYC), summing to 23 h.", "VASP, r²SCAN single point, 3 runs (8 atoms, 576 k-points, spin-polarised): 46 min to 2.0 h each on 16 vCPUs (AMD EPYC), summing to 3.7 h.", "The learned potential PET-OMat, finite-difference Hessian to precondition DFT's relaxation, 6 runs: from 7 s to 12 s (both of those: 8 atoms) on 4 vCPUs (AMD EPYC), summing to 58 s.", "VASP, r²SCAN relaxation, 7 runs (spin-polarised): from 8.2 min (4 atoms, 384 k-points, 4 steps) to 3.3 h (8 atoms, 576 k-points, 10 steps) on 16 vCPUs (AMD EPYC), summing to 12 h.", "VASP, r²SCAN single point, unfinished, 2 runs (spin-polarised, light settings): 6.0 h (8 atoms, 240 k-points) and 6.0 h (16 atoms, 120 k-points) on 4 vCPUs (AMD EPYC).", "VASP, r²SCAN single point with band energies (8 atoms, 576 k-points, bands at 188 k-points, spin-polarised): 59 min on 16 vCPUs (AMD EPYC).", "Together these used 404 vCPU-hours."]}}